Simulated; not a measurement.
{"formula": "KZrS2", "space_group": "R-3m", "property": "relaxed structure and formation energy", "method": {"name": "r²SCAN", "program": "dft", "known_error": "On compounds other than oxides and halides in our tests, it missed measured formation enthalpies by 0.06 eV per atom and volumes by 1.6% on average. Its competing phases and elements may have used any of our builds. Put on one zero, their energies agreed within 0.13 meV per atom in nine of ten, but about one magnetic run in fifty ended in another state."}, "notes": ["A learned potential took the relaxation's first steps, and DFT finished it. No distortion of lower symmetry was looked for, except any that an order of spins or orbitals brings, so the crystal may be unstable against one.", "The hull is built from a list of measured and predicted phases of these elements, in the same method. Most of those were relaxed by a learned potential and then loosely by DFT, which in a few left the potential's cell as it was.", "In our tests the cohesive energies of 22 transition metals missed by 0.4 eV per atom on average, and a compound carries its elements' errors in proportion.", "The states at the Fermi level are averaged over about 0.1 eV.", "The formation energy is relative to bcc K, ω-Zr (lower in r²SCAN than its usual form) and orthorhombic S₈."], "structure": {"cell": {"a": 3.743, "c": 22.251}, "sites": [["K", "3a", 0, 0, 0], ["Zr", "3b", 0, 0, 0.5], ["S", "6c", 0, 0, 0.2339]], "relaxed_in": "r²SCAN", "before_relaxation": {"source": "a calculated one from the Materials Project", "space_group": "R-3m", "cell": {"a": 3.743, "c": 22.246}, "sites": [["K", "3a", 0, 0, 0], ["Zr", "3b", 0, 0, 0.5], ["S", "6c", 0, 0, 0.2339]]}}, "values": {"formation_energy_eV_per_atom": -1.758, "energy_above_hull_meV_per_atom": 2, "cohesive_energy_eV_per_atom": 4.87, "band_gap_eV": 0.0, "states_at_fermi_level_per_eV_per_atom": 0.41, "unenhanced_sommerfeld_coefficient_mJ_per_K2_per_mol_of_atoms": 0.96, "density_g_per_cm3": 3.59, "volume_Å3_per_atom": 22.5, "magnetic_order": "none", "dimensions_of_bonding": 3, "is_polar": false, "nearest_neighbours_Å": {"Zr–S": 2.63, "K–S": 3.09}, "neighbours": {"K": "6 S at 3.09 Å", "Zr": "6 S at 2.63 Å [ZrS₆ octahedron]", "S": "3 Zr at 2.63 Å and 3 K at 3.09 Å"}, "shortest_distances_of_other_pairs_Å": {"K–K": 3.74, "Zr–Zr": 3.74}, "lowest_mixture_of_other_formulas": [{"formula": "K2ZrS3", "space_group": "C2/m", "share_of_atoms": 0.75, "formation_energy_eV_per_atom": -1.727, "structure_is_by_analogy": true}, {"formula": "ZrS", "space_group": "P-6m2", "share_of_atoms": 0.25, "formation_energy_eV_per_atom": -1.859, "structure_is_by_analogy": true}], "energy_above_that_mixture_meV_per_atom": 2}, "notes_on_the_results": {"notes": ["Through its 6 S, Zr shares edges with 6 Zr. That count leaves out K.", "Another structure of this formula, one built by analogy with a form of LiZrS₂, in space group R3m, lies 20 meV per atom above the crystal.", "The relaxed crystal is itself among the listed phases, one from the Materials Project, and the Materials Project or the COD lists a sample in its space group.", "No lower state came from starting with parallel or opposed spins. The first, coarse run had moments, which died in the relaxation."]}, "run_times": {"relaxation_and_ground_state": ["r²SCAN single point, 8 runs: from 6 s (4 atoms, 100 k-points, spin-polarised) to 15 s (8 atoms, 200 k-points, spin-polarised, light settings) on 4 vCPUs (AMD EPYC), summing to 73 s.", "r²SCAN single point (8 atoms, 216 k-points, spin-polarised, light settings): 7 s on 16 vCPUs (AMD EPYC).", "r²SCAN relaxation, 2 runs (4 atoms, 400 k-points, spin-polarised, 4 steps): 13 to 14 s each on 4 vCPUs (AMD EPYC).", "r²SCAN relaxation (4 atoms, 2,700 k-points, 2 steps): 10 s on 16 vCPUs (AMD EPYC).", "r²SCAN single point with band energies (4 atoms, 578 k-points, bands at 267 k-points): 13 s on 4 vCPUs (AMD EPYC).", "Together these used 12 vCPU-minutes."]}}